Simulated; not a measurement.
{"formula": "Li2EuGeSe4", "space_group": "I-42m", "property": "magnetic ordering temperature, exchange couplings and magnons", "method": {"name": "r²SCAN+U (U = 5.4 eV on Eu) linear response, with a classical Monte Carlo", "program": "The DFT code and UppASD 6.0.2", "known_error": "It gave 0.5 to 2.9 times the measured one, and came within a quarter for none."}, "notes": ["The spins are turned slightly, with all the electrons free to relax, and the energy is mapped on E = −Σ J e·e over pairs of unit vectors, so a positive J favours parallel spins.", "The magnons are from linear spin-wave theory without anisotropy.", "The Curie–Weiss temperature is much rougher than an ordering temperature, and can have the wrong sign where couplings compete.", "A coupling's neighbours are the number of such pairs that an atom of its first site has, on average.", "With the same couplings, quantum spins S would have mean-field and Curie–Weiss temperatures (S + 1)/S times as large as these classical ones.", "The model leaves out the spins' dipolar energy, which matters where they order at a few kelvin.", "With a U the couplings and magnons may still be too strong. Classical spins order too low, which can hide that in the temperature.", "The remaining notes are on the crystal's structure and ground state.", "r²SCAN can make the volume of a compound of divalent Eu 5% too small.", "r²SCAN puts europium's filled 4f states too high, so the real gap may be much wider than r²SCAN's.", "r²SCAN can choose the wrong magnetic order, or give one to a crystal that really has none."], "values": {"neel_temperature_K": 7.7, "mean_field_temperature_K": 10, "curie_weiss_temperature_K": -11, "model_keeps_the_order": true, "magnon_bandwidth_meV": 0.78, "fastest_magnon_speed_km_per_s": 0.47, "slowest_magnon_speed_km_per_s": 0.38, "mean_spins_with_what_they_induce_μB": {"Eu": 7.01}, "chief_couplings": [{"pair": "Eu–Eu", "distance_Å": 6.3, "neighbours": 8, "spins": "opposed", "J_meV": -0.34}, {"pair": "Eu–Eu", "distance_Å": 9.76, "neighbours": 4, "spins": "parallel", "J_meV": -0.04}]}, "structure": {"cell": {"a": 6.899, "c": 7.979}, "sites": [["Li", "4d", 0, 0.5, 0.25], ["Eu", "2a", 0, 0, 0], ["Ge", "2b", 0, 0, 0.5], ["Se", "8i", 0.199, 0.199, 0.3319]], "relaxed_in": "r²SCAN", "starting_structure": "a calculated one, made by putting other elements into a structure from the Materials Project or the Crystallography Open Database and relaxing it with the learned potential PET-OMat"}, "ground_state": {"method": "r²SCAN", "program": "dft", "energy_above_hull_meV_per_atom": 0, "magnetic_order": "antiferromagnetic"}, "notes_on_the_results": {"notes": ["Europium's couplings are weak, so they can be sensitive to the PAW data, to the U, and to the orbitals on which that acts, which here are orthogonalised pseudo-atomic ones.", "In this calculation it is an insulator.", "All of one atom's couplings add up to: Eu +2.62 meV. In such a sum each counts as positive where it favours this order. The model fades them out between 7 and 14 Å, and each sum is of the faded ones, though the chief couplings are given whole. In the model, parallel spins lie 2.7 meV per spin above this order, with the structure held.", "In the model this order is stable against every small turn, so no spiral, canting or other order lies lower.", "The response is on a k-mesh of 54 points, with a smearing of 0.05 eV."]}, "run_times": {"this_property": ["r²SCAN+U single point (16 atoms, 36 k-points, spin-polarised, light settings): 21 s on 4 vCPUs (Intel Xeon).", "r²SCAN+U single point with exchange couplings (16 atoms, 54 k-points, spin-polarised): 5.1 min on 8 vCPUs (Intel Xeon).", "UppASD, classical Heisenberg Monte Carlo temperature scan with the model's ground state and spin waves (2 spins and 62 couplings per cell, supercells of some thousands of spins): 85 s on 2 vCPUs (AMD EPYC).", "Together these used 45 vCPU-minutes."]}}